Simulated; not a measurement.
{"formula": "Y3Ru2Ga4", "space_group": "C2/m", "property": "Mössbauer parameters", "of": {"nucleus": "99Ru"}, "method": {"name": "r²SCAN", "program": "dft", "known_error": "In our tests its isomer shifts missed 11 measured ones by 0.06 mm/s on average, of a range of 1.9."}, "notes": ["The parameters are for atoms at rest. Velocities are for the γ ray of 89.4 keV. The coupling is eQVzz, for the excited level's tabulated quadrupole moment Q of +231 mb (Stone, IAEA, INDC(NDS)-0833, 2021).", "The isomer shift is against Ru metal, from the density at the nucleus by a straight line that is fitted to the measured shifts of 11 sites. Four of those are complex ions, which we calculated in salts of our own choice. We haven't compared this nucleus's calculated couplings with measured ones.", "Where the asymmetry is near 1, the signs and Vzz's axis say little."], "values": {"sites": {"Ru": {"isomer_shift_mm_per_s": -0.34, "quadrupole_coupling_mm_per_s": 0.31, "Vzz_1e21_V_per_m2": 4.03, "asymmetry": 0.93, "Vzz_axis": "at 75° to its shortest bond (to Ga)"}}}, "structure": {"cell": {"a": 10.498, "b": 4.32, "c": 8.334, "beta": 107.5}, "sites": [["Y", "2a", 0, 0, 0], ["Y", "4i", 0.3698, 0, 0.3086], ["Ru", "4i", 0.3165, 0, 0.6456], ["Ga", "4i", 0.0953, 0, 0.4074], ["Ga", "4i", 0.2811, 0, 0.928]], "relaxed_in": "r²SCAN", "starting_structure": "a calculated one from the Alexandria database"}, "ground_state": {"method": "r²SCAN", "program": "dft", "energy_above_hull_meV_per_atom": 21, "magnetic_order": "none"}, "notes_on_the_results": {"notes": ["By Löwdin's projections, Ru's d orbitals hold 7.52 electrons, and dxy + dx²−y² − (dxz + dyz)/2 − dz² is +0.04, with z along the axis of Vzz. These counts move charge from anions to cations, so they compare only between sites with like neighbours, and to about 0.03 electron. A positive imbalance makes Vzz more positive, but uneven p orbitals, which aren't counted, often outweigh it."]}, "run_times": {"this_property": ["r²SCAN single point with electric field gradients, 2 runs (9 atoms): 22 s (1,200 k-points) and 38 s (2,304 k-points) on 16 vCPUs (AMD EPYC).", "r²SCAN single point (9 atoms, 480 k-points): 16 s on 16 vCPUs (AMD EPYC).", "Together these used 20 vCPU-minutes."]}}